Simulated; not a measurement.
{"guest": "Ti", "face": "Nb(110)", "about": "Ti in place of Nb, from the face inwards. That bears on whether it gathers at the face of a growing film of Nb, or is buried in it.", "method": "Plane-wave PAW DFT in VASP 6.6.1, with its usual datasets at 450 eV. rev-vdW-DF2 made the structures, from the proposals of the learned potential PET-MAD. RPBE, BEEF-vdW and r²SCAN+rVV10 are single points on those, with all lengths scaled to each one's own lattice. The face is an ideal one, in a small cell with no other defect, and energies are electronic unless they say otherwise. The slab is Nb48, 11.6 Å thick with its lowest 16 atoms held, in a cell of 0.61 nm² by 25.1 Å. Its k-mesh is 3×3 for structures and 4×4 shifted for energies, which are extrapolated from a Gaussian smearing of 0.2 eV, and have a dipole correction. The slab's runs have no spin, and each state was tested for a magnet from one start in rev-vdW-DF2. Against rev-vdW-DF2's, lengths are +1.2% in RPBE, +0.8% in BEEF-vdW, +0.1% in r²SCAN+rVV10. The guest is counted from solid Ti, and the atom that it replaces from solid Nb.", "search": "One Nb atom was replaced in each of 3 of its planes. At each site, PET-MAD relaxed 32 starts up to 1.5 Å off the site, and DFT the lowest one or two that stayed within 2.4 Å of it and left the other atoms on theirs. Any structure in which whole planes of the film had slid was set aside, even if lower, since these values are for the unfaulted film. The guest may be lower between the atoms, on top of the face, or where a neighbour has filled the site, none of which is sought here, and nor is any barrier.", "known_errors": ["Our check against measurements, mostly quoted ones, had only lone atoms in pure metals, with no halogen and only two on a lattice site. It added the interstitials' zero-point energies. For the deepest H's energy against the enthalpy of solution in the bulk, in 14 cases (H), rev-vdW-DF2 was off by a mean 0.11 eV (24% of their mean size), and by 21% in the changes between them, which met our mark. The first figure is 42% in RPBE, 52% in BEEF-vdW and 23% in r²SCAN+rVV10. For the face's state against the deepest, beside the enthalpy of segregation, in 15 cases (C, S, Si and H), rev-vdW-DF2 was off by a mean 0.29 eV (23% of their mean size), and by 56% in the changes between them, which missed our mark. The first figure is 25% in RPBE, 25% in BEEF-vdW and 30% in r²SCAN+rVV10. Those on a lattice site were off by 0.70 eV (50%) and 0.75 eV (79%), against measurements that we had marked beforehand as weak.", "In random samples, the differences between a case's states and tops moved by a mean 0.01 eV (1% of their mean size) and at most 0.10 eV, in 174 cases, with two more k-points each way in rev-vdW-DF2. Lone atoms' formation energies then moved by a mean 0.01 eV (1% of their mean size) and at most 0.14 eV, in 171 cases. The Bader charges' grid wasn't tested.", "Our DFT code, a second code with its own datasets, differed on the energies between states and tops by a mean 0.02 eV (1% of their mean size) and at most 0.14 eV, in 122 cases, and in r²SCAN+rVV10 by a mean 0.02 eV (1% of their mean size) and at most 0.15 eV, in 122 cases. It didn't repeat the formation energies.", "On lattice sites, a larger slab moved those differences in rev-vdW-DF2 by a mean 0.11 eV (13% of their mean size) and at most 0.53 eV, in 18 cases, and the formation energies by a mean 0.09 eV (5% of their mean size) and at most 0.59 eV, in 20 cases.", "Between the atoms, a larger slab moved those differences in rev-vdW-DF2 by a mean 0.08 eV (4% of their mean size) and at most 0.37 eV, in 9 cases, and the formation energies by a mean 0.05 eV (4% of their mean size) and at most 0.20 eV, in 9 cases.", "With three times the starts, on the same potential, 1 of 119 states and 1 of 15 tops were new or over 0.05 eV lower."], "sites": [{"site_under_the_outermost_atoms_Å": 0.0, "the_guest_lies": "in the site", "formation_energy_eV": {"rev-vdW-DF2": -0.11, "RPBE": -0.07, "BEEF-vdW": -0.09, "r²SCAN+rVV10": -0.06, "range": "0.05 eV, of values near zero", "signs": "agree"}, "energy_over_that_at_4.6_Å_eV": {"rev-vdW-DF2": -0.17, "RPBE": -0.15, "BEEF-vdW": -0.17, "r²SCAN+rVV10": -0.13, "range": "0.04 eV, 26% of their mean size", "signs": "agree"}, "in_rev-vdW-DF2": {"move_off_the_site_Å": 0.03, "height_over_the_clean_face's_outermost_atoms_Å": -0.03, "nearest_neighbours_Å": {"Nb": [2.76, 2.76, 2.89, 2.89, 2.89, 2.9, 3.19, 3.19, 3.28, 3.28]}, "bader_charge_e": 0.61, "largest_move_of_a_film_atom_Å": 0.05, "it_and_its_neighbours_Å": "Ti 0.00 0.00 -0.03; Nb 1.35 -0.95 -2.24; Nb -1.35 0.95 -2.24; Nb 0.01 2.89 -0.02; Nb 2.72 0.98 -0.02; Nb -2.72 -0.98 -0.02; Nb -0.01 -2.90 -0.02; Nb 1.34 1.89 -2.23; Nb -1.34 -1.89 -2.23; Nb -2.68 1.89 -0.01; Nb 2.68 -1.89 -0.01"}}, {"site_under_the_outermost_atoms_Å": 2.2, "the_guest_lies": "in the site", "formation_energy_eV": {"rev-vdW-DF2": 0.03, "RPBE": 0.04, "BEEF-vdW": 0.04, "r²SCAN+rVV10": 0.03, "range": "0.01 eV, of values near zero", "signs": "too near zero to tell"}, "energy_over_that_at_4.6_Å_eV": {"rev-vdW-DF2": -0.03, "RPBE": -0.03, "BEEF-vdW": -0.03, "r²SCAN+rVV10": -0.04, "range": "0.01 eV, of values near zero", "signs": "too near zero to tell"}, "in_rev-vdW-DF2": {"move_off_the_site_Å": 0.01, "height_over_the_clean_face's_outermost_atoms_Å": -2.24, "nearest_neighbours_Å": {"Nb": [2.79, 2.79, 2.85, 2.85, 2.85, 2.85, 2.87, 2.87, 3.15, 3.15, 3.26, 3.26, 3.26, 3.26]}, "bader_charge_e": 0.86, "largest_move_of_a_film_atom_Å": 0.09, "it_and_its_neighbours_Å": "Ti 0.00 0.00 -2.24; Nb 1.36 -0.96 0.01; Nb -1.36 0.96 0.01; Nb 0.00 2.85 -2.25; Nb 2.69 0.94 -2.25; Nb -2.69 -0.95 -2.25; Nb 0.00 -2.85 -2.25; Nb 1.35 -0.95 -4.59; Nb -1.35 0.96 -4.59; Nb 1.31 1.85 -0.05; Nb -1.31 -1.85 -0.05; Nb -2.66 1.88 -2.25; Nb 2.66 -1.88 -2.25; Nb -1.32 -1.87 -4.56; Nb 1.32 1.87 -4.56"}}, {"site_under_the_outermost_atoms_Å": 4.6, "the_guest_lies": "in the site", "formation_energy_eV": {"rev-vdW-DF2": 0.06, "RPBE": 0.07, "BEEF-vdW": 0.08, "r²SCAN+rVV10": 0.07, "range": "0.02 eV, of values near zero", "signs": "agree"}, "in_rev-vdW-DF2": {"move_off_the_site_Å": 0.01, "height_over_the_clean_face's_outermost_atoms_Å": -4.57, "nearest_neighbours_Å": {"Nb": [2.85, 2.85, 2.86, 2.86, 2.86, 2.86, 2.86, 2.86, 3.24, 3.25, 3.26, 3.26, 3.26, 3.27]}, "bader_charge_e": 0.81, "largest_move_of_a_film_atom_Å": 0.05, "it_and_its_neighbours_Å": "Ti 0.00 0.00 -4.57; Nb -1.35 0.95 -2.25; Nb 1.35 -0.95 -2.25; Nb 0.00 2.86 -4.59; Nb 2.69 0.95 -4.59; Nb -2.69 -0.95 -4.59; Nb 0.00 -2.86 -4.59; Nb 1.34 -0.95 -6.91; Nb -1.34 0.95 -6.91; Nb -2.65 1.87 -4.58; Nb 2.65 -1.87 -4.59; Nb 1.33 1.88 -2.27; Nb -1.33 -1.89 -2.27; Nb -1.33 -1.88 -6.88; Nb 1.33 1.88 -6.88"}}], "run_times": ["rev-vdW-DF2 single points on a crystal at several volumes in VASP, 2 runs (1 to 2 atoms): 382 to 539 s each on 16 vCPUs (AMD EPYC).", "RPBE single points on a crystal at several volumes in VASP, 2 runs (1 to 2 atoms): 25 to 63 s each on 16 vCPUs (AMD EPYC, Intel Xeon).", "BEEF-vdW single points on a crystal at several volumes in VASP, 2 runs (1 to 2 atoms): 380 to 542 s each on 16 vCPUs (AMD EPYC).", "r²SCAN+rVV10 single points on a crystal at several volumes in VASP, 2 runs (1 to 2 atoms): 96 to 160 s each on 16 vCPUs (AMD EPYC).", "a search with the learned potential PET-MAD, 4 runs (48 atoms): 33 to 98 s each on 16 vCPUs (AMD EPYC).", "rev-vdW-DF2 relaxation of a slab in VASP, with the learned potential PET-MAD choosing the steps, 5 runs (48 atoms): 1,000 to 3,324 s each on 16 vCPUs (AMD EPYC, Intel Xeon).", "rev-vdW-DF2 single point on a slab in VASP, with Bader's charges by critic2, 4 runs (48 atoms): 1,199 to 3,089 s each on 16 vCPUs (AMD EPYC).", "RPBE, BEEF-vdW and r²SCAN+rVV10 single points on a slab in VASP, 4 runs (48 atoms): 4,356 to 15,794 s each on 16 vCPUs (AMD EPYC, Intel Xeon).", "rev-vdW-DF2 test for spin in VASP, 4 runs (48 atoms): 1,740 to 4,026 s each on 16 vCPUs (AMD EPYC)."]}